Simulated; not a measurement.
{"formula": "MgRh2O4", "space_group": "Fd-3m", "property": "electric field gradients and quadrupole couplings", "method": {"name": "r²SCAN", "program": "dft", "known_error": "In our tests on 74 crystals, 83 quadrupole couplings of various elements lay typically 10% from the measured ones, and within 25% four times in five, though small ones can be far off."}, "notes": ["The gradients are for atoms at rest. Vzz is the tensor's principal value of largest size. A coupling is the size of eQVzz/h, for the isotope's tabulated quadrupole moment Q (Stone, IAEA, INDC(NDS)-0833, 2021).", "The remaining notes are on the crystal's structure and ground state.", "In our tests on compounds of Rh, Ir, Pd, Pt or Au with oxygen or a halogen, the gap in r²SCAN was typically 30 to 50% narrower than HSE06's, which may itself be too wide."], "values": {"sites": {"Mg": {"Vzz_1e21_V_per_m2": 0.0}, "Rh": {"Vzz_1e21_V_per_m2": -2.59, "asymmetry": 0.0}, "O": {"Vzz_1e21_V_per_m2": -2.05, "asymmetry": 0.0, "Vzz_axis": "along ⟨111⟩ (towards a neighbouring Mg)", "isotope": "17O", "quadrupole_coupling_size_MHz": 1.27, "highest_NQR_line_MHz": 0.381}}}, "structure": {"origin_choice": 2, "cell": {"a": 8.548}, "sites": [["Mg", "8a", 0.125, 0.125, 0.125], ["Rh", "16d", 0.5, 0.5, 0.5], ["O", "32e", 0.26, 0.26, 0.26]], "relaxed_in": "r²SCAN", "starting_structure": "a measured one from the Crystallography Open Database"}, "ground_state": {"method": "r²SCAN", "program": "dft", "energy_above_hull_meV_per_atom": 0, "magnetic_order": "none"}, "notes_on_the_results": {"notes": ["By Löwdin's projections, O's p orbital along the axis of Vzz holds 1.74 electrons, and the two across it 1.66 each on average. These counts move charge from anions to cations, so they compare only between sites with like neighbours, and to about 0.03 electron. So small an imbalance says little about the gradient."]}, "run_times": {"this_property": ["r²SCAN single point with electric field gradients (14 atoms, 6×6×6 k-mesh): 3 s on 4 vCPUs (AMD EPYC).", "r²SCAN single point (14 atoms, 6×6×6 k-mesh): 4 s on 4 vCPUs (AMD EPYC).", "Together these used 28 vCPU-seconds."]}}